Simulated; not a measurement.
{"formula": "La4RuCd", "space_group": "F-43m", "property": "relaxed structure and formation energy", "method": {"name": "r²SCAN", "program": "dft", "known_error": "On alloys and other crystals with few anions or none in our tests, it missed measured formation enthalpies by 0.05 eV per atom and volumes by 1.5% on average. Its competing phases and elements may have used any of our builds. Put on one zero, their energies agreed within 0.13 meV per atom in nine of ten, but about one magnetic run in fifty ended in another state."}, "notes": ["A learned potential took the relaxation's first steps, and DFT finished it. No distortion of lower symmetry was looked for, except any that an order of spins or orbitals brings, so the crystal may be unstable against one.", "The hull is built from a list of measured and predicted phases of these elements, in the same method. Most of those were relaxed by a learned potential and then loosely by DFT, which in a few left the potential's cell as it was.", "In our tests the cohesive energies of 22 transition metals missed by 0.4 eV per atom on average, and a compound carries its elements' errors in proportion.", "The states at the Fermi level are averaged over about 0.1 eV.", "A label such as La1 counts that element's sites, in the structure's order.", "The formation energy is relative to double hcp La, hcp Ru and hcp Cd.", "Our list of phases has no other structure of this formula, so none was compared."], "values": {"formation_energy_eV_per_atom": -0.329, "energy_above_hull_meV_per_atom": 0, "cohesive_energy_eV_per_atom": 4.18, "band_gap_eV": 0.0, "states_at_fermi_level_per_eV_per_atom": 0.98, "unenhanced_sommerfeld_coefficient_mJ_per_K2_per_mol_of_atoms": 2.31, "density_g_per_cm3": 7.12, "volume_Å3_per_atom": 29.89, "magnetic_order": "none", "dimensions_of_bonding": 3, "is_polar": false, "nearest_neighbours_Å": {"La–Ru": 2.83, "Cd–Cd": 3.12, "La–Cd": 3.47}, "neighbours": {"La1": "3 Ru at 3.01 Å, 9 La (3 at 3.59, 3 at 3.82 and 3 at 3.86 Å) and 3 Cd at 3.63 Å", "La2": "2 Cd at 3.47 Å, 10 La (2 at 3.59, 4 at 3.75 and 4 at 3.84 Å) and 2 Ru at 3.59 Å", "La3": "2 Ru at 2.83 Å (149° apart), 2 Cd at 3.67 Å and 10 La (4 at 3.75, 4 at 3.79 and 2 at 3.82 Å)", "Ru": "9 La (3 at 2.83, 3 at 3.01 and 3 at 3.59 Å)", "Cd": "3 Cd at 3.12 Å and 9 La (3 at 3.47, 3 at 3.63 and 3 at 3.67 Å) [icosahedron]"}, "lowest_mixture_of_other_formulas": [{"formula": "La23Ru7Cd4", "space_group": "P6_3mc", "share_of_atoms": 0.63, "formation_energy_eV_per_atom": -0.322, "structure_is_by_analogy": true}, {"formula": "LaCd", "space_group": "Pm-3m", "share_of_atoms": 0.185, "formation_energy_eV_per_atom": -0.374, "structure_is_from": "the Materials Project"}, {"formula": "La4Ru", "space_group": "I4_1/amd", "share_of_atoms": 0.185, "formation_energy_eV_per_atom": -0.244, "structure_is_from": "Alexandria"}], "energy_above_that_mixture_meV_per_atom": -11}, "structure": {"cell": {"a": 14.21}, "sites": [["La", "16e", 0.0961, 0.0961, 0.0961], ["La", "24f", 0.3088, 0, 0], ["La", "24g", 0.5613, 0.25, 0.25], ["Ru", "16e", 0.886, 0.886, 0.886], ["Cd", "16e", 0.3276, 0.3276, 0.3276]], "relaxed_in": "r²SCAN", "before_relaxation": {"source": "a calculated one from the Materials Project", "space_group": "F-43m", "cell": {"a": 14.208}, "sites": [["La", "16e", 0.0958, 0.0958, 0.0958], ["La", "24f", 0.3092, 0, 0], ["La", "24g", 0.5612, 0.25, 0.25], ["Ru", "16e", 0.8862, 0.8862, 0.8862], ["Cd", "16e", 0.3278, 0.3278, 0.3278]]}}, "notes_on_the_results": {"notes": ["The relaxed crystal is itself among the listed phases, one from the Materials Project, and the Materials Project or the COD lists a sample in its space group.", "No lower state came from starting with parallel or opposed spins."]}, "run_times": {"relaxation_and_ground_state": ["r²SCAN single point, 3 runs (24 atoms): from 33 s (4×4×4 k-mesh, light settings) to 66 s (5×5×5 k-mesh) on 4 vCPUs (AMD EPYC), summing to 2.7 min.", "r²SCAN single point, 17 runs (spin-polarised, light settings): from 26 s (24 atoms, 4×4×4 k-mesh) to 2.3 min (48 atoms, 32 k-points) on 16 vCPUs (AMD EPYC), summing to 16 min.", "r²SCAN relaxation (24 atoms, 4×4×4 k-mesh, 5 steps): 30 s on 16 vCPUs (AMD EPYC).", "r²SCAN single point with band energies (24 atoms, 4×4×4 k-mesh, bands at 32 k-points): 41 s on 16 vCPUs (AMD EPYC).", "Together these used 4.7 vCPU-hours."]}}